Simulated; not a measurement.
{"formula": "Y3Mg3Ag2Zn", "space_group": "P-62m", "property": "plasma frequency and Fermi velocity", "method": {"name": "r²SCAN", "program": "The DFT code and BoltzTraP2 26.3.1", "known_error": "In our tests on 28 metals, its plasma frequencies missed the measured ones by 13% in the median and were mostly too high, most of all in the magnets Fe and FeSn, at 1.7 and 2.6 times the measured."}, "notes": ["BoltzTraP2 interpolated the bands from 108 irreducible k-points. The sums over the Fermi surface are at 300 K, without spin–orbit coupling. The plasma frequency is Drude's, unscreened. All electrons are taken to have one mean free path λ, which isn't calculated. Correlations that make electrons heavier are left out."], "values": {"plasma_frequency_eV": 3.5, "rms_fermi_velocity_1e5_m_per_s": 4.03, "resistivity_times_mean_free_path_1e-16_ohm_m2": 18.0, "lowest_plasma_frequency_eV": 2.72, "highest_plasma_frequency_eV": 4.68, "resistivity_times_mean_free_path_along_best_axis_1e-16_ohm_m2": 9.93, "resistivity_times_mean_free_path_along_worst_axis_1e-16_ohm_m2": 30.2}, "structure": {"cell": {"a": 7.683, "c": 4.086}, "sites": [["Y", "3f", 0.4103, 0, 0], ["Mg", "3g", 0.757, 0, 0.5], ["Ag", "2d", "1/3", "2/3", 0.5], ["Zn", "1a", 0, 0, 0]], "relaxed_in": "r²SCAN", "starting_structure": "a calculated one from the Open Quantum Materials Database"}, "ground_state": {"method": "r²SCAN", "program": "dft", "energy_above_hull_meV_per_atom": 7, "magnetic_order": "none"}, "notes_on_the_results": {"notes": ["The plasma frequency is 2.72 eV in the ab plane and 4.68 along c, with a root mean square of 3.50. On their own k-mesh, these sums have 0.67 states per eV and atom at the Fermi level.", "The resistivity times λ is 30.2 × 10⁻¹⁶ Ω m² in the ab plane and 9.93 along c, with a harmonic mean of 18.0."]}, "run_times": {"this_property": ["r²SCAN single point with band energies (9 atoms, 250 k-points, bands at 49 k-points): 21 s on 4 vCPUs (AMD EPYC).", "r²SCAN single point with band energies, 2 runs (9 atoms, 250 k-points): 12 s (bands at 108 k-points) and 17 s (bands at 320 k-points) on 16 vCPUs (AMD EPYC).", "BoltzTraP2, band interpolation and Boltzmann transport, 2 runs (9 atoms, 6 bands): 4 s (49 irreducible k-points) and 5 s (108 irreducible k-points) on 4 vCPUs (Intel Xeon).", "Together these used 9.7 vCPU-minutes."]}}